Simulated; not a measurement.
{"formula": "YScO3", "space_group": "Ibca", "property": "band gap under pressure", "method": {"name": "r²SCAN, from cells of slightly less and more volume with the shape and atoms relaxed, at 0 K", "program": "dft", "known_error": "In our tests of r²SCAN on nine mostly stiff crystals without moments, the gap's dE/d ln V was on average 1.0 eV from the measured one and its dE/dP 7 meV per GPa, though a soft crystal's error per GPa can be many times that."}, "notes": ["The remaining notes are on the crystal's structure and ground state.", "The gap in r²SCAN is typically 20 to 30% too narrow, by our tests."], "caution": "The crystal's structure or ground state is in some doubt; see the notes after the results.", "values": {"gap_slope_with_pressure_meV_per_GPa": 16.4, "gap_slope_with_log_volume_eV": -2.66, "least_direct_gap_slope_with_log_volume_eV": -2.86, "hydrostatic_bulk_modulus_GPa": 162}, "structure": {"cell": {"a": 10.187, "b": 10.213, "c": 10.293}, "sites": [["Y", "8d", 0.25, 0.0322, 0], ["Y", "8e", 0, 0.25, 0.0361], ["Sc", "8b", 0.25, 0.25, 0.25], ["Sc", "8c", 0.4626, 0, 0.25], ["O", "16f", 0.1098, 0.1505, 0.8744], ["O", "16f", 0.1163, 0.1082, 0.1616], ["O", "16f", 0.1577, 0.1224, 0.6182]], "relaxed_in": "r²SCAN", "starting_structure": "an ordered model of a disordered alloy, made by putting other elements into a structure from the Materials Project or the Crystallography Open Database and relaxing it with the learned potential PET-OMat"}, "ground_state": {"method": "r²SCAN", "program": "dft", "energy_above_hull_meV_per_atom": 38, "band_gap_eV": 4.54, "magnetic_order": "none"}, "notes_on_the_results": {"notes": ["With 2% less and more volume (steps of 0.02 in ln V), and the shape and atoms relaxed, the pressure changes by +3.37 and −3.10 GPa, which is a bulk modulus of 162 GPa. Each 1% of volume changes a by 0.36%, b by 0.32% and c by 0.32%.", "The r²SCAN gap changes by +53 meV when squeezed and by −53 meV when stretched, so dE/d ln V is −2.66 eV and dE/dP is 16.4 meV per GPa.", "The least direct gap changes by +57 meV when squeezed and by −57 meV when stretched, so its dE/d ln V is −2.86 eV and its dE/dP is 17.7 meV per GPa.", "The remaining notes are on the crystal's structure and ground state.", "Another structure of this formula, one from the Materials Project in space group Pnma, lies 23 meV per atom below the crystal."]}, "run_times": {"this_property": ["r²SCAN relaxation in a fixed cell, 6 runs (40 atoms, 72 k-points): from 18 s (3 steps) to 32 s (4 steps) on 16 vCPUs (AMD EPYC), summing to 2.6 min.", "r²SCAN single point with band energies, 3 runs (40 atoms, 3×3×3 k-mesh, bands at 13 k-points): 9 to 11 s each on 16 vCPUs (AMD EPYC), summing to 30 s.", "Together these used 50 vCPU-minutes."]}}